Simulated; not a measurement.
{"material": "MoRh3", "space_group": "P6_3/mmc (194)", "method": "Plane-wave PAW DFT in our DFT code, on a perfect, fully ordered crystal, which may really be disordered, or stable only at another pressure or temperature. The main method, r²SCAN, relaxed it at 0 K within its space group, and searched its primitive cell for a lower electronic or magnetic state. Its Fermi surface is in r²SCAN, PBEsol, LAK (the meta-GGA of Lebeda, Aschebrock and Kümmel), HSE06 and r²SCAN with spin–orbit coupling, all from that structure and any moments, with no further search. Spin–orbit coupling is left out unless it's named. The interpolated bands were cut into sheets at a row of energies, for a thermal mean at 295 K, and Chambers's formula was summed over the electrons' semiclassical orbits on them, without magnetic breakdown. Except in any section on phonons, the scattering isn't calculated. Every state is assumed to have either the same mean free path λ or the same relaxation time, whose size then cancels from the weak-field Hall coefficient. In r²SCAN, PBEsol, LAK, HSE06 and r²SCAN with spin–orbit coupling the sheets are the program's coarser ones, since the run with the usual ones failed. The Hall tensors for assumed scattering in r²SCAN, PBEsol, LAK, HSE06 and r²SCAN with spin–orbit coupling, at 295 K, and any bands' parts of them, come instead from further runs, in which our own code summed the weak-field limit of Chambers's formula over the sheets' triangles, with no orbits. Those sheets were cut at the usual accuracy, though in r²SCAN, PBEsol, LAK, HSE06 and r²SCAN with spin–orbit coupling without the program's optional refinement.", "definitions": "The Hall tensor R is that of E = (R B) × J, and is negative for electrons. Its mean is a third of its trace. The Hall density is 1/|eR|, from that mean, and counts the carriers only for a single round pocket. ρλ is the resistivity times an equal path, and its mean is that of the mean conductivity. The Hall mobility is the size of the mean R over the mean resistivity, so in an anisotropic metal it mixes directions. It's left out where the anisotropy is extreme, or puts it above the mobility for every choice of axes. The ballistic conductance is per area of the named plane. x lies along a, y in the plane of a and b, and z at right angles to both.", "tests": "Our tests, as shares of a Hall tensor's largest component (or of 0.5e-10 m³/C, if that is more), for assumed scattering: in the main method, finer meshes and sheets moved about 4,000 metals' tensors at 0 K by a median 0.3%, about one in 100 by over 10%, and the worst by 56%. Our own sum over the triangles stands in for the orbits where the usual sheets failed, where ρλ differs over tenfold between directions, or where the tensors at 0 and 295 K lie very far apart. In PBEsol, VASP with BoltzTraP2 repeated 131 cells of up to 8 atoms within a median 2.5% for equal paths and 5% for equal times, though a tenth were over about 20% off, and the worst 73%. The finer settings moved the mean transverse magnetoresistance at 100 T nm by a median 0.3% of itself and up to 20%, where it's over 0.001%. HSE06's k-mesh is twice as coarse as the others', and neither it nor the phonons' meshes were tested.", "lab_check": "Our Hall coefficients missed their lab check, which was fixed beforehand for equal paths. In 15 nonmagnetic compounds at room temperature, two of them silicides and none an aluminide, the main method's differed from the measured ones by a median 59%, with one sign wrong, and 5 of 14 elements' signs were wrong too. For equal times the compounds' differed by 57%, with no sign wrong. With the phonons' own scattering they differed by 39%, with no sign wrong, in the 14 that gave a value. Most of the measurements are of films or were read off figures, and three doubtful ones were left out. Other studies of three of our worst misses, which we looked for only afterwards, differ from those used by up to tenfold and lie nearer to ours, so these figures may overstate our errors up to twofold.", "series": ["Crystals in P6_3/mmc with 6 Rh and 2 X in the primitive cell: Hall coefficients"], "doubts": ["Some of these results are doubtful; see the notes after them."], "with_the_phonons'_scattering": {"method": "The linearised Boltzmann equation was solved at 295 K, at each functional's own 0 K lattice and without spin–orbit coupling, with harmonic phonons and their couplings from density-functional perturbation theory. It leaves out thermal expansion, anharmonicity, defects and all other scattering. The mean free path is ρλ over the resistivity, averaged over three axes.", "by_method": {"r²SCAN": {"Hall_coefficient_1e-10_m3_C": {"field along a": 4.3, "field along c": 7.59, "mean": 5.4}, "resistivity_uohm_cm": {"along a": 19.7, "along c": 19.4, "mean": 19.6}, "mean_free_path_nm": 4.62, "Hall_mobility_cm2_V_s": 28.0, "cell_lengths_A": [5.462, 5.462, 4.336]}}, "the_resistivity's_lab_check": "This method missed its lab check. At room temperature the main method differed from the measured phonon-limited resistivities of 10 compounds by a factor of 1.6 on average (7 too low). Studies of one compound can differ by 70%. It differed from 16 less certain values, most of which include defects' resistance, by a factor of 1.9 on average (15 too low)."}, "Hall_coefficient_at_295_K_for_assumed_scattering_1e-10_m3_C": {"r²SCAN": {"equal_mean_free_paths": {"field along a": 0.339, "field along c": 2.12, "mean": 0.933}, "equal_relaxation_times": {"field along a": 3.07, "field along c": 6.56, "mean": 4.24}}, "PBEsol": {"equal_mean_free_paths": {"field along a": 0.331, "field along c": 2.13, "mean": 0.932}, "equal_relaxation_times": {"field along a": 3.04, "field along c": 6.44, "mean": 4.17}}, "LAK": {"equal_mean_free_paths": {"field along a": 0.351, "field along c": 2.09, "mean": 0.931}, "equal_relaxation_times": {"field along a": 3.1, "field along c": 6.65, "mean": 4.28}}, "HSE06": {"equal_mean_free_paths": {"field along a": 0.33, "field along c": 2.11, "mean": 0.922}, "equal_relaxation_times": {"field along a": 3.1, "field along c": 7.41, "mean": 4.54}}, "r²SCAN with spin–orbit coupling": {"equal_mean_free_paths": {"field along a": 0.286, "field along c": 2.17, "mean": 0.912}, "equal_relaxation_times": {"field along a": 3.03, "field along c": 6.69, "mean": 4.25}}}, "its_mean_for_equal_paths": {"sign": "All 5 methods with a value have it positive, though they share that assumption.", "range_across_methods_1e-10_m3_C": 0.021, "as_percent_of_their_mean_size": 2.3}, "from_that_mean": {"r²SCAN": {"sign": "as of holes", "Hall_density_1e22_per_cm3": 6.69, "Hall_density_per_atom": 0.937, "Hall_mobility_for_each_nm_of_path_cm2_V_s": 1.04}, "PBEsol": {"sign": "as of holes", "Hall_density_1e22_per_cm3": 6.7, "Hall_density_per_atom": 0.938, "Hall_mobility_for_each_nm_of_path_cm2_V_s": 1.04}, "LAK": {"sign": "as of holes", "Hall_density_1e22_per_cm3": 6.7, "Hall_density_per_atom": 0.939, "Hall_mobility_for_each_nm_of_path_cm2_V_s": 1.04}, "HSE06": {"sign": "as of holes", "Hall_density_1e22_per_cm3": 6.77, "Hall_density_per_atom": 0.948, "Hall_mobility_for_each_nm_of_path_cm2_V_s": 0.976}, "r²SCAN with spin–orbit coupling": {"sign": "as of holes", "Hall_density_1e22_per_cm3": 6.84, "Hall_density_per_atom": 0.958, "Hall_mobility_for_each_nm_of_path_cm2_V_s": 1.0}}, "by_band_in_r²SCAN_for_equal_paths": {"about": "The bands near the Fermi level, upwards in energy, but for those with next to no part. Two that a screw axis sticks together on a face of the zone count as one.", "bands": [{"percent_of_the_conductivity": 3.3, "part_of_the_mean_Hall_coefficient_1e-10_m3_C": 0.398}, {"percent_of_the_conductivity": 23.4, "part_of_the_mean_Hall_coefficient_1e-10_m3_C": 1.27}, {"percent_of_the_conductivity": 63.8, "part_of_the_mean_Hall_coefficient_1e-10_m3_C": 0.207}, {"percent_of_the_conductivity": 9.5, "part_of_the_mean_Hall_coefficient_1e-10_m3_C": -0.945}]}, "magnetoresistance": {"about": "The rise of the resistivity in a field, in % and to no finer than 0.001, for equal paths. It depends only on the field times the path. A mean is over fields and currents along x, y and z. These values have no lab check.", "transverse_mean": {"r²SCAN": {"100 T nm": 1.2, "1000 T nm": 36.0}, "PBEsol": {"100 T nm": 1.1, "1000 T nm": 35.0}, "LAK": {"100 T nm": 1.2, "1000 T nm": 37.0}, "HSE06": {"100 T nm": 1.2, "1000 T nm": 37.0}, "r²SCAN with spin–orbit coupling": {"100 T nm": 1.2, "1000 T nm": 37.0}}, "longitudinal_mean": {"r²SCAN": {"100 T nm": 0.37, "1000 T nm": 6.8}, "PBEsol": {"100 T nm": 0.35, "1000 T nm": 6.7}, "LAK": {"100 T nm": 0.39, "1000 T nm": 7.0}, "HSE06": {"100 T nm": 0.37, "1000 T nm": 7.0}, "r²SCAN with spin–orbit coupling": {"100 T nm": 0.3, "1000 T nm": 6.1}}, "in_r²SCAN_at_100_T_nm": {"field along x": {"current along x": 0.42, "current along y": 1.0, "current along z": 1.5}, "field along y": {"current along x": 1.0, "current along y": 0.42, "current along z": 1.5}, "field along z": {"current along x": 1.0, "current along y": 1.0, "current along z": 0.25}}}, "Fermi_surface": {"r²SCAN": {"rho_lambda_1e-16_ohm_m2": {"along a": 9.77, "along c": 7.74, "mean": 8.99}, "mean_speed_1e5_m_s": 4.38, "ballistic_conductance_1e15_S_m2": {"(0001)": 0.857, "(10-10)": 0.751, "(11-20)": 0.756, "(10-11)": 0.882}}, "PBEsol": {"rho_lambda_1e-16_ohm_m2": {"along a": 9.7, "along c": 7.85, "mean": 8.99}, "mean_speed_1e5_m_s": 4.24, "ballistic_conductance_1e15_S_m2": {"(0001)": 0.848, "(10-10)": 0.754, "(11-20)": 0.759, "(10-11)": 0.879}}, "LAK": {"rho_lambda_1e-16_ohm_m2": {"along a": 9.86, "along c": 7.63, "mean": 8.98}, "mean_speed_1e5_m_s": 4.35, "ballistic_conductance_1e15_S_m2": {"(0001)": 0.867, "(10-10)": 0.748, "(11-20)": 0.752, "(10-11)": 0.885}}, "HSE06": {"rho_lambda_1e-16_ohm_m2": {"along a": 10.6, "along c": 7.76, "mean": 9.45}, "mean_speed_1e5_m_s": 5.06, "ballistic_conductance_1e15_S_m2": {"(0001)": 0.842, "(10-10)": 0.697, "(11-20)": 0.703, "(10-11)": 0.848}}, "r²SCAN with spin–orbit coupling": {"rho_lambda_1e-16_ohm_m2": {"along a": 9.91, "along c": 7.87, "mean": 9.12}, "mean_speed_1e5_m_s": 4.28, "ballistic_conductance_1e15_S_m2": {"(0001)": 0.844, "(10-10)": 0.741, "(11-20)": 0.745, "(10-11)": 0.868}}}, "at_0_K": {"Hall_coefficient_1e-10_m3_C": {"r²SCAN": {"equal_mean_free_paths": {"field along a": 0.287, "field along c": 2.03, "mean": 0.867}, "equal_relaxation_times": {"field along a": 3.02, "field along c": 6.65, "mean": 4.24}}}, "largest_change_of_a_component_with_finer_meshes_and_sheets_in_r²SCAN": {"equal_mean_free_paths": {"1e-10_m3_C": 0.001, "percent_of_the_largest_component": 0.0}, "equal_relaxation_times": {"1e-10_m3_C": 0.007, "percent_of_the_largest_component": 0.1}}}, "copper_calculated_likewise": {"Hall_coefficient_at_295_K_1e-10_m3_C": {"with_the_phonons'_scattering": {"r²SCAN": -0.399, "PBEsol": -0.389, "RPBE": -0.477}, "equal_mean_free_paths": {"r²SCAN": -0.357, "PBEsol": -0.358, "LAK": -0.35, "HSE06": -0.375}, "equal_relaxation_times": {"r²SCAN": -0.452, "PBEsol": -0.453, "LAK": -0.444, "HSE06": -0.472}}, "transverse_magnetoresistance_at_100_T_nm_percent": {"r²SCAN": 0.027, "PBEsol": 0.027, "LAK": 0.027, "HSE06": 0.028}}, "structure_in_r²SCAN": {"conventional_cell": {"lengths_A": [5.4617, 5.4617, 4.3365], "angles_deg": [90.0, 90.0, 120.0]}, "primitive_vectors_A": [[5.4617, 0.0, 0.0], [-2.7309, 4.73, 0.0], [0.0, 0.0, 4.3365]], "fractional_sites": [["Mo", 0.3333, 0.6667, 0.25], ["Mo", 0.6667, 0.3333, 0.75], ["Rh", 0.8332, 0.6664, 0.25], ["Rh", 0.3336, 0.1668, 0.25], ["Rh", 0.8332, 0.1668, 0.25], ["Rh", 0.1668, 0.3336, 0.75], ["Rh", 0.6664, 0.8332, 0.75], ["Rh", 0.1668, 0.8332, 0.75]]}, "notes_on_the_results": {"doubts": ["In HSE06 the program warned of a possible lower state, with a gap or unpaired spins, though true metals can get that warning too. None was searched for."]}, "run_times": ["r²SCAN relaxation of the crystal, with a search for lower electronic states, in our DFT code (8 atoms): 128 s on 32 vCPUs (Intel Xeon).", "r²SCAN Fermi sheets at 295 K, with their orbits in a magnetic field, in our DFT code, in which at least one calculation stopped for want of memory: 99 s on 16 vCPUs (Intel Xeon).", "r²SCAN Fermi sheets at 295 K, with their orbits in a magnetic field, in our DFT code (8 atoms): 176 s on 16 vCPUs (Intel Xeon).", "r²SCAN Fermi sheets at 0 K, with their orbits in a magnetic field, in our DFT code, 2 runs (8 atoms): 25 to 101 s each on 16 vCPUs (AMD EPYC, Intel Xeon).", "PBEsol Fermi sheets at 295 K, with their orbits in a magnetic field, in our DFT code, in which at least one calculation stopped for want of memory: 99 s on 16 vCPUs (Intel Xeon).", "PBEsol Fermi sheets at 295 K, with their orbits in a magnetic field, in our DFT code (8 atoms): 35 s on 16 vCPUs (Intel Xeon).", "LAK Fermi sheets at 295 K, with their orbits in a magnetic field, in our DFT code, in which at least one calculation stopped for want of memory: 126 s on 16 vCPUs (Intel Xeon).", "LAK Fermi sheets at 295 K, with their orbits in a magnetic field, in our DFT code (8 atoms): 76 s on 16 vCPUs (Intel Xeon).", "HSE06 Fermi sheets at 295 K, with their orbits in a magnetic field, in our DFT code, in which at least one calculation stopped for want of memory: 165 s on 16 vCPUs (Intel Xeon).", "HSE06 Fermi sheets at 295 K, with their orbits in a magnetic field, in our DFT code (8 atoms): 96 s on 16 vCPUs (Intel Xeon).", "r²SCAN with spin–orbit coupling Fermi sheets at 295 K, with their orbits in a magnetic field, in our DFT code, in which at least one calculation stopped for want of memory: 271 s on 16 vCPUs (Intel Xeon).", "r²SCAN with spin–orbit coupling Fermi sheets at 295 K, with their orbits in a magnetic field, in our DFT code (8 atoms): 105 s on 16 vCPUs (Intel Xeon).", "r²SCAN phonons and their Hall coefficient, in our DFT code (8 atoms): 755 s on 32 vCPUs (AMD EPYC).", "r²SCAN Fermi sheets at 295 K, for the sum over their triangles, in our DFT code (8 atoms): 32 s on 16 vCPUs (AMD EPYC).", "PBEsol Fermi sheets at 295 K, for the sum over their triangles, in our DFT code (8 atoms): 82 s on 16 vCPUs (Intel Xeon).", "LAK Fermi sheets at 295 K, for the sum over their triangles, in our DFT code (8 atoms): 38 s on 16 vCPUs (AMD EPYC).", "HSE06 Fermi sheets at 295 K, for the sum over their triangles, in our DFT code (8 atoms): 68 s on 16 vCPUs (Intel Xeon).", "r²SCAN with spin–orbit coupling Fermi sheets at 295 K, for the sum over their triangles, in our DFT code, in which at least one calculation stopped for want of memory: 41 s on 16 vCPUs (AMD EPYC).", "r²SCAN with spin–orbit coupling Fermi sheets at 295 K, for the sum over their triangles, in our DFT code (8 atoms): 177 s on 32 vCPUs (Intel Xeon)."]}